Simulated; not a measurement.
{"formula": "ZnMnF5", "space_group": "P2_1/c", "property": "effective masses", "method": {"name": "r²SCAN+U without spin–orbit coupling or phonons, as the bare bands' conductivity masses, averaged over each edge's carriers at 300 K", "program": "The DFT code and BoltzTraP2 26.3.1"}, "notes": ["A carrier's mass is the harmonic mean over directions.", "The distance to the next band is the least at one k-point, among the states within 0.1 eV of the edge.", "The moments are held in their order, which a real crystal may have lost at 300 K. Another order, even of nearly the same energy, can halve or double a heavy mass.", "Values are capped at 50 mₑ. A heavier mass is only rough, and the interpolation's noise can make it far too light.", "These masses can depend strongly on the U, and with the same U two codes differed by a quarter in one of our tests. Real carriers in such a crystal may hop as small polarons, which are left out.", "The remaining notes are on the crystal's structure and ground state.", "In our tests on five chlorides and bromides, the gap in r²SCAN with a U was up to 1.5 eV too narrow. We have tested no fluoride, whose gap may be several eV too narrow.", "r²SCAN+U can choose the wrong magnetic order, or give one to a crystal that really has none."], "caution": "Some of these results are doubtful; see the notes after them.", "values": {"electron_mass_mₑ": 3.4, "electron_masses_by_direction_mₑ": {"at 23° from the normal to the bc plane": 2.0, "along b": 2.7, "at 3° from [10−1]": "over 50"}, "electron_density_of_states_mass_mₑ": 4.3, "effective_density_of_conduction_states_at_300_K_per_cm3": 2.3e+20, "distance_to_the_next_conduction_band_of_its_spin_eV": 0.11, "hole_mass_mₑ": 28, "hole_masses_by_direction_mₑ": {"along b": 18, "at 6° from the normal to the ab plane": 29, "at 6° from a": "over 50"}, "hole_density_of_states_mass_mₑ": 17, "effective_density_of_valence_states_at_300_K_per_cm3": 1.8e+21, "distance_to_the_next_valence_band_of_its_spin_eV": 0.0}, "structure": {"cell": {"a": 5.005, "b": 9.478, "c": 7.756, "beta": 110.43}, "sites": [["Zn", "4e", 0.0264, 0.0124, 0.2268], ["Mn", "4e", 0.3873, 0.2409, 0.6272], ["F", "4e", 0.0781, 0.1215, 0.6136], ["F", "4e", 0.1412, 0.112, 1.0081], ["F", "4e", 0.3038, 0.6411, 0.3455], ["F", "4e", 0.3131, 0.161, 0.3589], ["F", "4e", 0.3752, 0.6019, 0.7487]], "relaxed_in": "r²SCAN+U (U = 1.7 eV on Mn)", "starting_structure": "a calculated one from the Materials Project"}, "ground_state": {"method": "r²SCAN+U", "program": "dft", "energy_above_hull_meV_per_atom": 34, "magnetic_order": "antiferromagnetic"}, "notes_on_the_results": {"notes": ["Electrons: 2.05 mₑ at 23° from the normal to the bc plane, 2.73 along b and 55 at 3° from [10−1], with a harmonic mean of 3.44. Their density-of-states mass, with all bands and valleys, is 4.34 mₑ. At the edge's own wavevector, the next band of its spin lies 0.34 eV higher. Among the states within 0.1 eV of the edge, that vertical distance falls to about 0.11 eV.", "Holes: 18.0 mₑ along b, 29.2 at 6° from the normal to the ab plane and 61 at 6° from a, with a harmonic mean of 28.2. Their density-of-states mass, with all bands and valleys, is 17.4 mₑ. At the edge's own wavevector, the next band of its spin lies 0.06 eV lower. Among the states within 0.1 eV of the edge, that vertical distance falls to zero.", "The gap of these bands, 2.08 eV, is well under HSE06's, 3.90, but HSE06 can overstate the gaps of such compounds, so either may be the nearer.", "The magnetic cell is twice as large as the crystal's primitive cell. That folds the bands, so the next band can be the same one, brought from another wavevector."], "on_the_method": {"known_error": "We have no test on magnets or on bands as narrow as its electrons' and holes', whose masses depend strongly on the functional and the U, and whose real carriers often hop as small polarons."}}, "run_times": {"this_property": ["r²SCAN+U single point with band energies, 8 runs (56 atoms, 60 k-points, spin-polarised): from 51 s (bands at 28 k-points) to 4.6 min (bands at 160 k-points) on 16 vCPUs (Intel Xeon), summing to 25 min.", "BoltzTraP2, band interpolation and Boltzmann transport (56 atoms, 16 bands, 438 irreducible k-points): 6 s on 4 vCPUs (AMD EPYC).", "Together these used 6.6 vCPU-hours."]}}